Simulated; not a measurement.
{"title": "The residual resistivity of Ir (fcc) with Ru on sites of Ir, 12.0 for each 100 of all its sites", "composition, at.%": {"Ir": 88.0, "Ru": 12.0}, "the perfect crystal": "Ir (fcc), Fm-3m (225)", "series": ["The residual resistivity of Ir (fcc) with Ru on sites of Ir", "The residual resistivity of Ir (fcc) with defects, about 12 for each 100 of all the crystal's sites", "The residual resistivity of metals with Ru on sites of the host, about 12 for each 100 of all the crystal's sites"], "method": "The Kubo–Greenwood formula, summed by our own script on the levels and velocities of plane-wave PAW DFT in VASP 6.6.1, in r²SCAN, PBEsol and LDA, all on structures that PBEsol relaxed at 400 eV on 2×2×2 k-points. Each method has one self-consistent run on each cell, on 8 other inequivalent k-points, at 400 eV, with a Gaussian smearing of 0.1 eV and the PBE PAW datasets Ru and Ir. The runs have no spin, and no moments were tried. A periodic cell conducts perfectly by itself, so each one's conductivity, as a mean over directions, was summed with an added scattering rate η of 0.1 to 0.5 eV (a Lorentzian's half width), and fitted to 1/(ρ + aη) + cη. The result is the cells' mean ρ, and the extrapolation is our own. The atoms are at rest, so it leaves out phonons, as well as grain boundaries, surfaces, spin–orbit coupling and localisation beyond the cell.", "structures found by": "Three supercells of different shapes each had 208 Ir sites. In each, 25 random Ir atoms were replaced by Ru. Each cell was shaken and relaxed on the learned potential PET-MAD, and PBEsol then relaxed its atoms and its cell. The disorder is frozen in, and wasn't annealed. We didn't calculate whether the crystal would hold so much, or would hold it in this form, so a real film may instead have other defects, clusters or a second phase.", "our tests": "We compared about 680 of our results with about 3 defects for each 100 sites, in PBEsol, with the dilute limit by another method and program, which they needn't match exactly. In hosts with ample carriers, about 530 defects with no spin gave a median of 0.99 times that limit, with four fifths between 0.78 and 1.22 times, and all between 0.3 and 2.5. Another 70 weak scatterers, whose limit is under 5 µΩ·cm, gave 0.8 to 2.3 times, and 34 that were run with spin 0.2 to 1.9. In semimetals and other hosts with few carriers, 46 gave 0.1 to 3.3 times. That leaves out the cases that we call unresolved and ten whose guests lay in another place, and no larger amount was compared. The functionals share these errors, so their spread is no bound on them.", "lab check": "This method narrowly passed its lab check on crystals. r²SCAN (or PBEsol, for three with moments) was off by a factor of 1.32 on average, where our limit for passing is 1.35, against the measured residual resistivities of 21 crystals with 2 to 26% of vacancies or solutes. It gave 0.6 to 1.3 times the measured value, but 3.5 times for one nitride whose perfect crystal is unstable. It put in the right order all ten pairs that differ only in amount, and whose measured values differ by over 20%. None had interstitials or exchanged atoms, and none was of NiAl, TiN, Ru, Mo, Rh or Ir.", "doubts": ["Spin–orbit coupling, which these values lack, raised the resistivity of a lone defect of their sort by 55% in our other runs."], "results": {"r²SCAN": {"the residual resistivity, in µΩ·cm": 1.8, "the same from each cell alone, µΩ·cm": [1.7, 1.7, 1.9], "the same from η of 0.2 to 0.6 eV, µΩ·cm": 2.1, "the same for the perfect crystal, which should give zero, µΩ·cm": 0.1, "states at the Fermi level, per eV and atom": 0.85, "the perfect crystal's states there": 0.81}, "PBEsol": {"the residual resistivity, in µΩ·cm": 1.6, "the same from each cell alone, µΩ·cm": [1.6, 1.6, 1.7], "the same from η of 0.2 to 0.6 eV, µΩ·cm": 2.0, "the same for the perfect crystal, which should give zero, µΩ·cm": 0.1, "states at the Fermi level, per eV and atom": 0.89, "the perfect crystal's states there": 0.84}, "LDA": {"the residual resistivity, in µΩ·cm": 1.7, "the same from each cell alone, µΩ·cm": [1.6, 1.6, 1.7], "the same from η of 0.2 to 0.6 eV, µΩ·cm": 2.0, "the same for the perfect crystal, which should give zero, µΩ·cm": 0.1, "states at the Fermi level, per eV and atom": 0.88, "the perfect crystal's states there": 0.84}}, "the methods' range, as % of their mean": 12, "the resistivity over the number of defects for each 100 of all the sites, µΩ·cm": {"r²SCAN": 0.15, "PBEsol": 0.13, "LDA": 0.14}, "each element's rough share of the states at the Fermi level within the atoms' spheres, in r²SCAN, %": {"Ir": 85, "Ru": 15}, "the relaxed cells, in PBEsol": {"density, g/cm³": 21.5, "the perfect crystal's density, g/cm³": 22.6, "swelling over the perfect crystal with as many sites, % by volume (unsure by 0.5 points or more)": -0.7, "the largest principal strain of any cell against the perfect crystal, at equal volumes, % (unsure by up to 2 points)": 0.1, "rms move of the atoms from their sites, Å": 0.02, "shortest and typical distance from an atom of the first element to the nearest of the second, Å": {"Ru–Ru": [2.66, 2.68], "Ru–Ir": [2.66, 2.68], "Ir–Ir": [2.66, 2.69]}}, "the first cell": {"vectors, Å": [[3.831, -9.561, 9.565], [3.823, -7.647, -11.474], [13.39, 5.734, 0.004]], "atoms, Å": [["Ru", 15.3, -13.38, -1.9], ["Ru", 19.14, -9.57, -1.9], ["Ru", 15.31, -11.49, 0.0], ["Ru", 7.64, -5.73, -9.56], ["Ru", 5.74, -9.56, -7.63], ["Ru", 11.47, -3.82, -7.66], ["Ru", 5.74, -11.46, -5.75], ["Ru", 15.3, -5.73, -1.9], ["Ru", 9.58, -13.39, 0.0], ["Ru", 5.74, -7.66, -5.74], ["Ru", 7.65, -9.56, -1.91], ["Ru", 13.39, -9.56, 3.83], ["Ru", 5.74, -5.73, -3.82], ["Ru", 9.55, -3.81, -1.9], ["Ru", 17.21, -3.83, 5.74], ["Ru", 19.12, -7.65, 3.83], ["Ru", 5.75, -3.83, -1.92], ["Ru", 7.67, -1.92, -1.9], ["Ru", 9.56, -0.01, -1.9], ["Ru", 3.83, -7.65, 0.0], ["Ru", 9.55, -1.91, -0.03], ["Ru", 9.58, -7.65, 5.74], ["Ru", 11.48, -5.74, 5.75], ["Ru", 13.39, -3.84, 5.75], ["Ru", 11.48, 3.82, 0.0], ["Ir", 17.21, -3.82, -9.55], ["Ir", 17.23, -5.73, -7.64], ["Ir", 17.22, -7.64, -5.73], ["Ir", 15.32, -11.49, -3.82], ["Ir", 17.23, -9.57, -3.82], ["Ir", 19.13, -7.66, -3.82], ["Ir", 17.21, -11.48, -1.9], ["Ir", 11.48, -5.71, -9.56], ["Ir", 13.37, -3.81, -9.57], ["Ir", 15.29, -1.92, -9.58], ["Ir", 9.56, -9.56, -7.64], ["Ir", 11.47, -7.65, -7.65], ["Ir", 13.38, -5.73, -7.65], ["Ir", 15.31, -3.83, -7.64], ["Ir", 9.56, -11.48, -5.73], ["Ir", 11.48, -9.56, -5.74], ["Ir", 13.39, -7.65, -5.73], ["Ir", 15.3, -5.74, -5.73], ["Ir", 17.24, -3.82, -5.74], ["Ir", 9.56, -13.39, -3.82], ["Ir", 11.48, -11.47, -3.82], ["Ir", 13.4, -9.57, -3.82], ["Ir", 15.31, -7.64, -3.81], ["Ir", 17.22, -5.74, -3.82], ["Ir", 9.57, -15.28, -1.89], ["Ir", 11.47, -13.4, -1.89], ["Ir", 13.41, -11.48, -1.89], ["Ir", 15.31, -9.56, -1.9], ["Ir", 17.21, -7.65, -1.9], ["Ir", 17.22, -9.57, -0.01], ["Ir", 19.13, -7.66, 0.0], ["Ir", 5.74, -7.64, -9.55], ["Ir", 9.58, -3.83, -9.56], ["Ir", 7.63, -7.65, -7.65], ["Ir", 9.57, -5.73, -7.66], ["Ir", 13.37, -1.92, -7.66], ["Ir", 15.3, 0.01, -7.64], ["Ir", 7.62, -9.56, -5.74], ["Ir", 9.56, -7.64, -5.74], ["Ir", 11.47, -5.73, -5.74], ["Ir", 13.39, -3.83, -5.75], ["Ir", 15.31, -1.91, -5.74], ["Ir", 7.64, -11.47, -3.82], ["Ir", 9.56, -9.56, -3.81], ["Ir", 11.48, -7.65, -3.82], ["Ir", 13.4, -5.73, -3.81], ["Ir", 15.3, -3.83, -3.81], ["Ir", 7.65, -13.39, -1.9], ["Ir", 9.56, -11.48, -1.9], ["Ir", 11.47, -9.56, -1.9], ["Ir", 13.4, -7.65, -1.91], ["Ir", 17.21, -3.82, -1.9], ["Ir", 7.65, -15.29, 0.0], ["Ir", 11.47, -11.48, 0.01], ["Ir", 13.4, -9.57, 0.01], ["Ir", 15.3, -7.65, 0.0], ["Ir", 17.21, -5.74, 0.0], ["Ir", 13.41, -11.48, 1.92], ["Ir", 15.3, -9.57, 1.93], ["Ir", 17.23, -7.65, 1.92], ["Ir", 3.84, -7.65, -7.64], ["Ir", 5.75, -5.74, -7.65], ["Ir", 7.64, -3.83, -7.66], ["Ir", 7.64, -5.74, -5.73], ["Ir", 9.58, -3.82, -5.75], ["Ir", 11.47, -1.92, -5.75], ["Ir", 13.4, 0.0, -5.74], ["Ir", 5.74, -9.56, -3.83], ["Ir", 7.63, -7.65, -3.83], ["Ir", 9.56, -5.73, -3.82], ["Ir", 11.46, -3.82, -3.81], ["Ir", 13.39, -1.91, -3.83], ["Ir", 15.31, 0.01, -3.83], ["Ir", 5.75, -11.46, -1.91], ["Ir", 9.56, -7.66, -1.91], ["Ir", 11.47, -5.73, -1.91], ["Ir", 13.4, -3.83, -1.91], ["Ir", 15.31, -1.92, -1.89], ["Ir", 7.66, -11.48, -0.01], ["Ir", 9.55, -9.56, 0.0], ["Ir", 11.48, -7.65, 0.01], ["Ir", 13.4, -5.74, 0.0], ["Ir", 15.31, -3.82, 0.0], ["Ir", 7.66, -13.39, 1.92], ["Ir", 9.57, -11.48, 1.91], ["Ir", 11.49, -9.57, 1.93], ["Ir", 13.4, -7.66, 1.92], ["Ir", 15.31, -5.74, 1.92], ["Ir", 17.22, -3.82, 1.91], ["Ir", 15.3, -7.66, 3.84], ["Ir", 17.23, -5.74, 3.84], ["Ir", 3.84, -5.74, -5.72], ["Ir", 5.74, -3.84, -5.73], ["Ir", 7.66, -1.9, -5.72], ["Ir", 3.84, -7.64, -3.83], ["Ir", 7.64, -3.82, -3.8], ["Ir", 9.56, -1.9, -3.8], ["Ir", 11.46, 0.0, -3.82], ["Ir", 13.4, 1.91, -3.83], ["Ir", 5.74, -7.64, -1.92], ["Ir", 7.64, -5.72, -1.92], ["Ir", 11.45, -1.91, -1.9], ["Ir", 13.39, 0.0, -1.91], ["Ir", 5.74, -9.55, -0.01], ["Ir", 7.65, -7.65, -0.01], ["Ir", 9.57, -5.72, 0.0], ["Ir", 11.46, -3.82, -0.01], ["Ir", 13.39, -1.91, 0.0], ["Ir", 15.31, -0.01, 0.01], ["Ir", 5.75, -11.48, 1.93], ["Ir", 7.66, -9.56, 1.91], ["Ir", 9.57, -7.65, 1.92], ["Ir", 11.48, -5.74, 1.92], ["Ir", 13.39, -3.83, 1.92], ["Ir", 15.31, -1.91, 1.91], ["Ir", 7.65, -11.48, 3.83], ["Ir", 9.57, -9.55, 3.84], ["Ir", 11.48, -7.65, 3.85], ["Ir", 13.38, -5.73, 3.85], ["Ir", 15.3, -3.83, 3.85], ["Ir", 13.38, -7.66, 5.75], ["Ir", 15.31, -5.73, 5.74], ["Ir", 3.84, -3.83, -3.83], ["Ir", 5.75, -1.92, -3.81], ["Ir", 7.66, 0.0, -3.81], ["Ir", 3.84, -5.73, -1.92], ["Ir", 11.46, 1.91, -1.9], ["Ir", 13.38, 3.83, -1.91], ["Ir", 5.73, -5.74, -0.01], ["Ir", 7.66, -3.81, -0.03], ["Ir", 11.46, -0.01, -0.01], ["Ir", 13.38, 1.92, 0.01], ["Ir", 5.73, -7.65, 1.9], ["Ir", 7.65, -5.74, 1.91], ["Ir", 9.56, -3.81, 1.9], ["Ir", 11.47, -1.91, 1.91], ["Ir", 13.39, 0.0, 1.92], ["Ir", 5.73, -9.56, 3.83], ["Ir", 7.66, -7.65, 3.84], ["Ir", 9.58, -5.75, 3.85], ["Ir", 11.49, -3.84, 3.85], ["Ir", 13.39, -1.92, 3.85], ["Ir", 15.31, 0.01, 3.84], ["Ir", 5.73, -11.47, 5.73], ["Ir", 7.66, -9.56, 5.74], ["Ir", 15.3, -1.93, 5.74], ["Ir", 11.49, -7.65, 7.64], ["Ir", 13.39, -5.73, 7.66], ["Ir", 15.31, -3.83, 7.65], ["Ir", 1.92, -3.82, -1.91], ["Ir", 3.84, -1.93, -1.92], ["Ir", 5.74, 0.01, -1.91], ["Ir", 3.84, -3.82, -0.01], ["Ir", 5.75, -1.92, -0.02], ["Ir", 7.66, -0.02, -0.02], ["Ir", 9.56, 1.92, 0.0], ["Ir", 3.83, -5.74, 1.9], ["Ir", 5.74, -3.82, 1.91], ["Ir", 7.66, -1.91, 1.9], ["Ir", 9.56, 0.0, 1.9], ["Ir", 11.47, 1.92, 1.9], ["Ir", 3.83, -7.66, 3.84], ["Ir", 5.74, -5.74, 3.83], ["Ir", 7.66, -3.83, 3.82], ["Ir", 9.57, -1.91, 3.82], ["Ir", 11.48, -0.01, 3.83], ["Ir", 5.74, -7.66, 5.74], ["Ir", 7.67, -5.75, 5.74], ["Ir", 9.58, -3.84, 5.74], ["Ir", 11.49, -1.93, 5.74], ["Ir", 5.73, -9.56, 7.65], ["Ir", 7.66, -7.65, 7.65], ["Ir", 9.59, -5.74, 7.65], ["Ir", 1.92, -1.91, 0.0], ["Ir", 3.83, 0.01, 0.01], ["Ir", 5.74, 1.93, 0.01], ["Ir", 1.91, -3.81, 1.93], ["Ir", 3.82, -1.91, 1.93], ["Ir", 5.74, 0.01, 1.91], ["Ir", 3.81, -3.81, 3.84], ["Ir", 3.82, -5.73, 5.74], ["Ir", 3.82, -7.66, 7.65], ["Ir", 21.03, -11.47, -1.9]]}, "run_times": ["relaxations with the learned potential PET-MAD, and not DFT, 4 runs (208 atoms): 18 to 34 s each on 4 vCPUs (AMD EPYC, Intel Xeon).", "PBEsol relaxation, in VASP, 4 runs (208 atoms): 1,807 to 2,674 s each on 32 vCPUs (AMD EPYC).", "r²SCAN single point with optical matrix elements, in VASP, 6 runs (208 atoms): 3,081 to 6,322 s each on 32 vCPUs (AMD EPYC, Intel Xeon).", "PBEsol single point with optical matrix elements, in VASP, 6 runs (208 atoms): 2,370 to 19,199 s each on 32 vCPUs (AMD EPYC, Intel Xeon).", "LDA single point with optical matrix elements, in VASP, 6 runs (208 atoms): 1,721 to 8,725 s each on 32 vCPUs (AMD EPYC, Intel Xeon)."]}